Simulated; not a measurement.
{"formula": "AgVO3", "space_group": "Cmcm", "property": "orbital make-up of the electronic states", "method": {"name": "r²SCAN, with Löwdin's projections of the states", "program": "our DFT code", "known_error": "In our tests on 61 crystals, our DFT code and VASP agreed within 0.05 eV on a centre and 1 point on a share nine times in ten, but another choice of orbitals often changes a share by 10 to 60% of itself, and typically moves a centre by 0.1 eV, or by 0.3 for an early metal's d and 0.7 for a metal's p."}, "notes": ["Our DFT code projects the states on free atoms' orbitals, made orthogonal by Löwdin's method, and our own script averages over energy, so counts and shares are approximate.", "A shell's centre is the mean energy of the middle 80% of its filled states, over all its element's atoms, and its marks are the means around their 10% and 90% points. Its count includes its share of the bonds, so a formally empty shell has one too.", "What a shell has below the lowest energy that is counted, as in the 2s bands of N, O and F, is left out, so its count can be short.", "Energies are from the valence-band top, and states are counted down to −12 eV. A shell may have gaps between its marks, so its centre is a mean and needn't be a level. Weight in a distant band can pull a mark far out, and the centre too.", "The shares of the highest filled and the lowest empty state are means over any states that are degenerate with them. Those within 0.3 eV can differ, since a flatter band nearby can outweigh that state.", "The rest of the states lies in shells that aren't named, such as most elements' outer s, or in no orbital, as between the atoms. Most metals' empty p shells aren't projected on, so their neighbours' counts and shares take in part of that weight.", "The remaining notes are on the crystal's structure and ground state.", "r²SCAN puts Cu's and Ag's filled d levels too high, so such a compound's gap is typically 0.8 to 1.5 eV too narrow, and can close."], "structure": {"cell": {"a": 5.675, "b": 11.336, "c": 5.159}, "sites": [["Ag", "4c", 0, 0.1128, 0.25], ["V", "4c", 0, 0.4477, 0.25], ["O", "4c", 0, 0.3049, 0.25], ["O", "8e", 0.2879, 0, 0]], "relaxed_in": "r²SCAN", "starting_structure": "a calculated one from the Open Quantum Materials Database"}, "values": {"filled_shells": {"Ag 4d": {"electrons_per_atom": 9.8, "centre_eV": -1.39, "lower_mark_eV": -3.6, "upper_mark_eV": -0.6}, "V 3d": {"electrons_per_atom": 2.9, "centre_eV": -4.39, "lower_mark_eV": -5.5, "upper_mark_eV": -1.5}, "O 2p": {"electrons_per_atom": 4.8, "centre_eV": -3.55, "lower_mark_eV": -5.3, "upper_mark_eV": -1.2}}, "shares_within_0.3_eV_of_the_valence_band_top_percent": {"O 2p": 49, "Ag 4d": 49, "V 3d": 1, "the rest": 1}, "shares_within_0.3_eV_of_the_conduction_band_bottom_percent": {"V 3d": 75, "O 2p": 14, "Ag 4d": 1, "the rest": 10}, "shares_of_the_highest_filled_state_percent": {"O 2p": 54, "Ag 4d": 46, "the rest": 1}, "shares_of_the_lowest_empty_state_percent": {"V 3d": 74, "O 2p": 10, "the rest": 16}}, "ground_state": {"method": "r²SCAN", "program": "our DFT code", "energy_above_hull_meV_per_atom": 61, "magnetic_order": "none"}, "notes_on_the_results": {"notes": ["The remaining notes are on the crystal's structure and ground state.", "The crystal's relaxation began in space group Cmc2_1 with 10 atoms in the primitive cell, and ended within 0.03 Å of the higher symmetry of space group Cmcm.", "The crystal lies 61 meV per atom above another structure of this formula, one from the Materials Project in space group Cm."]}, "run_times": {"this_property": ["Our DFT code, r²SCAN single point with density of states (10 atoms, 5×5×5 k-mesh, 11×11×11 k-mesh for the density of states): 35 s on 16 vCPUs (Intel Xeon)."]}}